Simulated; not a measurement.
{"formula": "RuGa2", "space_group": "Fddd", "property": "point defect", "of": {"defect": "Ga vacancy"}, "method": {"name": "HSE06 supercell at one k-point, with the atoms held where r²SCAN left them after a search in PBEsol, and corrected for its size", "program": "VASP 6.6.1, with our DFT code for the band gap and the permittivities, and pydefect 0.10.1 for the correction", "known_error": "This sort of defect wasn't checked systematically, but donors' levels deeper than 0.1 eV were 0.3 eV from measured ones on average, and anion vacancies' 0.5 eV."}, "notes": ["Charges from +3 to −3 were calculated, in a supercell of 48 atoms whose images lie 9.5 Å apart. There, at one mean-value k-point, away from Γ, VASP relaxed ten defect structures with PBEsol, and then, with r²SCAN, the best at each charge that the defect held. A relaxation stops, often at its first step in the second functional, once it is predicted to gain under 4 meV more in the first or 8 meV in the second, and that gain is counted. One that runs out of steps may have up to 50 meV left. The size correction (after Kumagai and Oba) uses a static permittivity of 39 to 95 by axis.", "This method can miss carriers that trap themselves on low-spin Co in its oxides, so it may miss one on Ru here, and a shallow level may in truth be deep.", "A shallow level's depth isn't the hybrid's own, since the model takes its mass and permittivity from the study in r²SCAN.", "The remaining notes are on the crystal's structure and ground state.", "In an intermetallic compound, boride, carbide or silicide of a transition metal, the gap in r²SCAN can be too wide as well as too narrow."], "caution": "Some of these results are doubtful; see the notes after them.", "values": {"host_band_gap_eV": 0.58, "stable_charges": [0, -1, -2, -3], "transition_levels": [{"charges": "0/-1", "above_valence_band_eV": 0.0, "below_conduction_band_eV": 0.58, "kind": "shallow acceptor"}, {"charges": "-1/-2", "above_valence_band_eV": 0.0, "below_conduction_band_eV": 0.58, "kind": "shallow acceptor"}, {"charges": "-2/-3", "above_valence_band_eV": 0.0, "below_conduction_band_eV": 0.58, "kind": "shallow acceptor"}]}, "structure": {"origin_choice": 2, "cell": {"a": 4.726, "b": 8.186, "c": 8.682}, "sites": [["Ru", "8a", 0.125, 0.125, 0.125], ["Ga", "16f", 0.125, 0.4556, 0.125]], "relaxed_in": "r²SCAN", "starting_structure": "a calculated one from the Materials Project"}, "ground_state": {"method": "r²SCAN", "program": "our DFT code", "energy_above_hull_meV_per_atom": 0, "magnetic_order": "none"}, "notes_on_the_results": {"notes": ["VASP then ran HSE06 on two of the defect's structures and on the perfect cell, with the atoms held. Those are the states that were stable in r²SCAN or might become so, and the hybrid hasn't tested any other charge. The valence-band top is the perfect cell's highest level, moved by r²SCAN's step from its k-point to the true top, and the gap of 0.6 eV is HSE06's by our DFT code.", "As the Fermi level rises through the gap, the defect's charge goes from 0 to −1, then −2, then −3. (0/−1) is shallow: no deeper state of its hole was found, and a hydrogen-like model with a calculated band mass of 0.21 free-electron masses binds it by under 0.01 eV. (−1/−2) is shallow: no deeper state of its hole was found, and a hydrogen-like model with a calculated band mass of 0.21 free-electron masses binds it by under 0.01 eV. (−2/−3) is shallow: no deeper state of its hole was found, and a hydrogen-like model with a calculated band mass of 0.21 free-electron masses binds it by under 0.01 eV. No positive state was found to be stable in the gap.", "Counting from the valence-band top, the study from r²SCAN's energies, in the same gap, has (0/−1) shallow, under 0.01 eV from the valence-band top by a hydrogen-like model; (−1/−2) shallow, under 0.01 eV from the valence-band top by a hydrogen-like model; (−2/−3) shallow, under 0.01 eV from the valence-band top by a hydrogen-like model.", "At a charge of −3, its 5 nearest Ru (at first 2.56 to 2.74 Å away) move about 0.1 Å outwards, and its 5 nearest Ga (at first 2.58 to 2.77 Å away) move by 0.1 to 0.4 Å inwards.", "In HSE06 some of the charge is in a band at a charge of −2, so that state is left out.", "These further numbers aren't settled. A state at a charge of −2 isn't counted, since some of the charge is in a band. If it is counted, then by HSE06's own states, at −2 and −3, (−2/−3) lies 0.23 eV inside the valence band. The energy of so spread a hole depends on the cell. At its one k-point, the perfect crystal's highest filled level lies 0.76 eV below the valence-band top, and the hole gains up to 0.19 eV by exchange with itself."]}, "run_times": {"this_property": ["Our DFT code, r²SCAN single point (6 atoms, 5×5×5 k-mesh): 5 s on 4 vCPUs (AMD EPYC).", "Our DFT code, HSE06 single point with band energies (6 atoms, 6×6×6 k-mesh, bands at 5 k-points): 66 s on 16 vCPUs (AMD EPYC).", "Our DFT code, r²SCAN single point with band energies (6 atoms, 6×6×6 k-mesh, bands at 4 k-points): 6 s on 4 vCPUs (AMD EPYC).", "Our DFT code, r²SCAN DFPT Γ-point phonons, permittivity and Born charges with their ground state (6 atoms, 256 k-points, 11×11×11 k-mesh for the density and further k-points of its own for the field's response): 62 s on 16 vCPUs (AMD EPYC).", "pydefect, finite-size charge corrections, 13 runs: 2 to 4 s each on 4 vCPUs, summing to 32 s.", "Its runs, timed or not, include those on the perfect crystal, and the semilocal search for the defect's structures."]}}